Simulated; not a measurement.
{"formula": "Ag3WO3F3", "space_group": "R3", "property": "large polarons", "method": {"name": "r²SCAN, by Fröhlich's model and Feynman's solution of it, from the band masses, the Born charges and the vibrations at Γ", "program": "dft", "known_error": "In our tests on six simple semiconductors and halides, the electrons' coupling lay within 20% of the value that follows from measurements in five (listed by Devreese, arXiv:cond-mat/0004497) and was half of it in CuCl (whose measured phonon we took from memory), and holes, edges of d or f bands and compounds of Pb, Bi or Po weren't tested."}, "notes": ["Spin–orbit coupling is left out. Where an edge is made of the levels of W, other than s levels, it can change that carrier's mass severalfold, and the other values change with the mass.", "Masses are in electron masses, at the polar phonons' energy from each band edge, and α is the Fröhlich coupling. The model leaves out short-range forces, which can trap a carrier whatever its α.", "Here k is in the reciprocal vectors of the cell that is given.", "The remaining notes are on the crystal's structure and ground state.", "r²SCAN puts Cu's and Ag's filled d levels too high, so such a compound's gap is typically 0.8 to 1.5 eV too narrow, and can close."], "caution": "Some of these results are doubtful; see the notes after them.", "structure": {"cell": {"a": 5.949, "c": 13.728}, "sites": [["Ag", "3a", 0, 0, 0], ["Ag", "3a", 0, 0, 0.2253], ["Ag", "3a", 0, 0, 0.4865], ["W", "3a", 0, 0, 0.7554], ["O", "9b", 0.0261, 0.2817, 0.8123], ["F", "9b", 0.0957, 0.6925, 0.3183]], "relaxed_in": "r²SCAN", "starting_structure": "a calculated one, made by putting other elements into a structure from the Materials Project or the Crystallography Open Database and relaxing it with the learned potential PET-OMat"}, "values": {"electron_frohlich_coupling": 3.78, "electron_polaron_binding_meV": 111, "electron_polaron_mass_m_e": 1.5, "hole_frohlich_coupling": 10.0, "hole_polaron_binding_meV": null, "hole_polaron_mass_m_e": null, "mean_longitudinal_polar_phonon_meV": 28}, "ground_state": {"method": "r²SCAN", "program": "dft", "energy_above_hull_meV_per_atom": 0, "magnetic_order": "none"}, "notes_on_the_results": {"notes": ["ε∞ is 4.01 and ε₀ is 16.0, and 1/ε∞ − 1/ε₀, as a mean over directions, is 0.186. The longitudinal polar modes that screen most lie between 6 and 103 meV. One mean stands for them only roughly.", "Electrons, at Γ: the conductivity mass is 0.64, and α uses ⟨√m⟩² = 0.66. Summed over the polar modes, α is 3.78, and with a mean phonon of 28 meV the length √(ħ/2mω) is 14.4 Å. The polaron is bound by 111 meV, and its mass is 1.5.", "Holes, at a point near k = (0.36, 0.32, 0.31): the conductivity mass is 3.1, and α uses ⟨√m⟩² = 4.2. Summed over the polar modes, α is 10.02, and with a mean phonon of 27 meV the length √(ħ/2mω) is 5.8 Å. The polaron is bound by 363 meV, and its mass is 1300. With the band's anisotropy, the coupling is taken to add to the polaron's mass as α = 13.06 would in a round band. By direction and band, the masses run from about 1.9 to 45 or more, so one mass stands for them only roughly. The polaron's binding and mass count as no value, since so strongly coupled a carrier may well trap itself and hop, which a large polaron's model doesn't describe.", "The remaining notes are on the crystal's structure and ground state.", "The crystal's relaxation moved far from the starting structure."]}, "run_times": {"this_property": ["r²SCAN DFPT Γ-point phonons, permittivity and Born charges with their ground state (10 atoms, 5×5×5 k-mesh, further k-points of its own for the field's response): 25 s on 16 vCPUs (AMD EPYC).", "r²SCAN single point with band energies, 2 runs (10 atoms, 4×4×4 k-mesh): 7 s (bands at 1 k-point) and 19 s (bands at 77 k-points) on 4 vCPUs (AMD EPYC).", "r²SCAN single point with band energies (10 atoms, 4×4×4 k-mesh, bands at 393 k-points): 19 s on 16 vCPUs (AMD EPYC).", "Together these used 13 vCPU-minutes."]}}